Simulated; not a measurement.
{"formula": "In4Se3S", "space_group": "Pmn2_1", "property": "one free layer's structure and bands, and the energy to peel it off the crystal", "method": {"name": "r²SCAN+rVV10, with HSE06 for the gap that is marked so", "program": "dft", "known_error": "In our tests its exfoliation energies lay within the wide scatter of measurements for three crystals and 35% under the one measurement for a fourth, the gaps of 11 monolayers were on average a fifth narrower than tunnelling spectra give on a substrate (which itself narrows them), and the ionisation energies of three dichalcogenides were within 0.15 eV of the usual values on a substrate, so that with the narrow gaps their affinities came out 0.4 to 0.6 eV too large, while wide-gap BN's ionisation energy was 1.5 eV too small. Those tests were all without HSE06."}, "notes": ["X lies along the layer's a, and Y along its b.", "The layer's values leave out spin–orbit coupling.", "The layer was relaxed with about 14 Å of vacuum between its images, keeping its symmetry, and wasn't tested for distortions or unstable vibrations. Its cell is converged to about 0.3% by its stress, with any steps made between relaxations in fixed cells.", "The space group and the ground state are the bulk crystal's, as are the sizes of the errors in the later notes, though their warnings about the method hold for the layer too."], "caution": "Some of these results are doubtful; see the notes after them.", "structure": {"free_layer": {"layer_group_in_its_standard_setting": "pm2_1n", "cell": {"a": 6.562, "b": 8.103, "gamma": 90.0}, "columns": ["element", "x", "y", "height_Å"], "atoms": [["In", 0.4492, 0.2316, -3.25], ["In", 0.4492, 0.7684, -3.25], ["In", 0.9954, 0.5, -1.222], ["In", 0.0043, 0.0, -1.2], ["In", 0.5043, 0.5, 1.2], ["In", 0.4954, 0.0, 1.222], ["In", 0.9492, 0.2684, 3.25], ["In", 0.9492, 0.7316, 3.25], ["Se", 0.8961, 0.2478, -2.649], ["Se", 0.8961, 0.7522, -2.649], ["Se", 0.3953, 0.5, -1.281], ["Se", 0.8953, 0.0, 1.281], ["Se", 0.3961, 0.2522, 2.649], ["Se", 0.3961, 0.7478, 2.649], ["S", 0.3875, 0.0, -1.149], ["S", 0.8875, 0.5, 1.149]], "relaxed_in": "r²SCAN+rVV10"}, "bulk_crystal": {"cell": {"a": 8.095, "b": 9.687, "c": 6.522}, "sites": [["In", "2a", 0, 0.1158, 0], ["In", "2a", 0, 0.8678, 0.4914], ["In", "4b", 0.2222, 0.3385, 0.4427], ["Se", "2a", 0, 0.8589, 0.8934], ["Se", "4b", 0.2425, 0.2735, 0.892], ["S", "2a", 0, 0.1121, 0.3845]], "relaxed_in": "r²SCAN+rVV10", "starting_structure": "a calculated one from the Alexandria database"}}, "values": {"exfoliation_energy_meV_per_Å2": 11.7, "exfoliation_energy_meV_per_atom": 38, "exfoliation_energy_from_a_better_stacking_meV_per_Å2": 24.9, "layer_band_gap_eV": 1.53, "layer_gap_is_direct": false, "layer_least_direct_gap_eV": 1.75, "layer_valence_top_at": "a point 0.9 of the way from Γ to X", "layer_conduction_bottom_at": "Γ", "layer_band_gap_hse06_eV": 1.89, "layer_ionisation_energy_eV": 5.28, "layer_electron_affinity_eV": 3.76, "layer_magnetic_order": "none", "layer_thickness_between_outermost_nuclei_Å": 6.5, "layer_strain_when_freed_percent": {"least": 0.1, "greatest": 0.6}, "layer_spacing_in_the_crystal_Å": 9.69, "shortest_contact_between_layers_Å": 3.78}, "ground_state": {"method": "r²SCAN+rVV10", "program": "dft", "energy_above_hull_meV_per_atom": 139, "magnetic_order": "none"}, "notes_on_the_results": {"notes": ["By an estimate from runs of rigid layers, the crystal would gain 13.3 meV/Å² by sliding its layers to another stacking.", "Where the edges lie is less sure than the gap, since other valleys may come close.", "In HSE06, by the DFT code, at the same positions and without spin–orbit coupling, the layer's gap is 1.89 eV, indirect by 0.23 eV. The crystal's gap in HSE06 is 1.21 eV.", "The shortest contact between the crystal's layers is In–Se, which may be partly a chemical bond, unlike those in the van der Waals crystals of our tests.", "The remaining notes are on the crystal's structure and ground state.", "At its size, the gap in r²SCAN+rVV10 is typically 20 to 40% too narrow, by our tests, and can be under half the real one."]}, "run_times": {"this_property": ["r²SCAN+rVV10 single point, 34 runs (16 atoms, 80 k-points): 12 to 28 s each on 16 vCPUs (AMD EPYC), summing to 11 min.", "r²SCAN+rVV10 single point, 2 runs (16 atoms, cell with vacuum): 27 s (20 k-points) and 30 s (12 k-points) on 4 vCPUs (AMD EPYC).", "r²SCAN+rVV10 relaxation in a fixed cell, 4 runs (16 atoms, 20 k-points, cell with vacuum): from 22 s (6 steps) to 33 s (7 steps) on 16 vCPUs (AMD EPYC), summing to 99 s.", "r²SCAN+rVV10 single point with band energies, 3 runs (16 atoms, 12 k-points, cell with vacuum): from 25 s (bands at 28 k-points) to 30 s (bands at 35 k-points) on 16 vCPUs (AMD EPYC), summing to 83 s.", "HSE06 single point with band energies, 2 runs (16 atoms): 30 s (36 k-points, bands at 3 k-points) and 47 s (9 k-points, bands at 5 k-points, cell with vacuum) on 32 vCPUs (AMD EPYC).", "Together these used 4.6 vCPU-hours."]}}